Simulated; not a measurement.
{"formula": "Cs4PbCl6", "space_group": "R-3c", "property": "band gap", "method": {"name": "HSE06, without phonons or spin–orbit coupling, but for the values that name the coupling", "program": "dft", "known_error": "In our tests on ten halides of Tl or Pb, HSE06 without spin–orbit coupling missed the measured gap by 0.3 eV on average, either way."}, "notes": ["HSE06's band edges were sought on its k-mesh, at points where the ground state's bands lie at or near their edges, and where its own levels pointed to a narrower gap. So a place that symmetry doesn't fix is usually taken from those bands, and is only rough.", "The change that spin–orbit coupling makes to the gap is from HSE06 made self-consistent with it.", "In our tests on five halides of Tl or Pb, HSE06's gap with the coupling was 0.4 to 1.0 eV narrower than the measured one.", "Coordinates of k are in the reciprocal axes of the conventional cell."], "values": {"band_gap_eV": 5.18, "gap_type": "indirect, but nearly direct", "valence_top_at": "near k = (0, 0, 1.3)", "conduction_bottom_at": "Γ", "least_direct_gap_eV": 5.19, "least_direct_gap_at": "Γ", "band_gap_with_spin_orbit_eV": 4.47, "gap_type_with_spin_orbit": "direct, or nearly so", "least_direct_gap_with_spin_orbit_eV": 4.47}, "measured": ["The measured optical gap is 4.32 eV, the peak of the lowest exciton, at an unstated temperature, by optical absorption, on a pressed polycrystalline foil, taken here to be of the form with space group R-3c (Stojkovski and Szafrański, Inorganic Chemistry, 2024).", "A measured optical gap includes the effect of vibrations, which usually narrow it, by as much as 1 eV in the widest gaps. The exciton's binding lowers it too, and only some calculations include that. It can lie above a calculated one where the gap is indirect or forbidden, or where it is read from a Tauc plot, which depends on the kind of transition that is assumed.", "Measured: optical gap 4.37 eV (optical absorption).", "Measured: optical gap 4.32 eV (polycrystal, optical absorption)."], "structure": {"cell": {"a": 13.037, "c": 16.576}, "sites": [["Cs", "6a", 0, 0, 0.25], ["Cs", "18e", 0.3738, 0, 0.25], ["Pb", "6b", 0, 0, 0], ["Cl", "36f", 0.0278, 0.1928, 0.3986]], "relaxed_in": "r²SCAN+rVV10", "starting_structure": "a calculated one from the Materials Project"}, "ground_state": {"method": "r²SCAN+rVV10", "program": "dft", "energy_above_hull_meV_per_atom": 0, "band_gap_eV": 4.55, "band_gap_with_spin_orbit_eV": 3.88, "magnetic_order": "none"}, "run_times": {"this_property": ["HSE06 single point with band energies (22 atoms, 2×2×2 k-mesh, bands at 1 k-point): 23 s on 32 vCPUs (AMD EPYC).", "HSE06 single point with band energies (22 atoms, 4 k-points, bands at 2 k-points): 23 s on 16 vCPUs (AMD EPYC).", "HSE06+SOC single point with band energies (22 atoms, 4 k-points, bands at 2 k-points): 1.7 min on 32 vCPUs (AMD EPYC).", "Together these used 73 vCPU-minutes."]}}